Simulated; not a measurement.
{"formula": "Mg2ScSbO6", "space_group": "R3", "property": "Seebeck coefficient against doping and temperature", "of": {"carriers": "electrons"}, "method": {"name": "Boltzmann equation at a constant relaxation time, on HSE06's bands with spin–orbit coupling, as our own script fitted them to its levels and r²SCAN's", "program": "The DFT code and BoltzTraP2 26.3.1", "known_error": "In our only tests with gaps over 1 eV in r²SCAN, on three oxides and TiCoSb, whose gaps reach 2.2 eV, it fell short of all 14 measured coefficients, typically by a third."}, "notes": ["BoltzTraP2 interpolated the bands from 184 k-points that symmetry leaves distinct, and misses further points near the edges by about 2 meV.", "Each mass is that of one parabolic band with as many electrons and the same conductivity or Seebeck coefficient.", "The values without an axis are for grains of all orientations side by side.", "While one sign of carrier conducts, the coefficient depends on how the relaxation time changes with energy, and not on its length. The second set of values has scattering in proportion to the density of states, which in doped crystals missed measurements by more, nearly always falling short, and sometimes had the wrong sign.", "Doping only moves the Fermi level in the static crystal's bands, which is crude at 10²¹ per cm³. Phonon drag and polarons are left out, and whether the crystal can be so doped or so heated isn't calculated.", "The remaining notes are on the crystal's structure and ground state.", "The gap in r²SCAN is typically 20 to 30% too narrow, by our tests."], "structure": {"cell": {"a": 5.205, "c": 14.033}, "sites": [["Mg", "3a", 0, 0, 0], ["Mg", "3a", 0, 0, 0.4952], ["Sc", "3a", 0, 0, 0.2098], ["Sb", "3a", 0, 0, 0.7025], ["O", "9b", 0.0339, 0.3464, 0.7706], ["O", "9b", 0.041, 0.6709, 0.275]], "relaxed_in": "r²SCAN", "starting_structure": "a calculated one from the Alexandria database"}, "values": {"net_doping_per_cm3": [1e+18, 1e+19, 1e+20, 1e+21], "seebeck_coefficient_microvolt_per_K": {"300 K": [-400, -210, -67, -47], "600 K": [-493, -298, -127, -79], "900 K": [-562, -366, -190, -106]}, "seebeck_coefficient_with_scattering_by_density_of_states_microvolt_per_K": {"300 K": [-349, -165, -37, 62], "600 K": [-437, -243, -75, 58], "900 K": [-491, -294, -112, 32]}, "seebeck_coefficient_by_axis_microvolt_per_K": {"a": {"300 K": [-401, -210, -67, -44], "600 K": [-493, -298, -128, -76], "900 K": [-562, -366, -189, -102]}, "c": {"300 K": [-400, -209, -66, -53], "600 K": [-492, -296, -127, -87], "900 K": [-563, -367, -191, -113]}}, "conductivity_over_relaxation_time_1e18_per_ohm_m_s": {"300 K": [0.056, 0.55, 5.1, 28], "600 K": [0.052, 0.52, 4.8, 26], "900 K": [0.045, 0.45, 4.1, 23]}, "conductivity_over_relaxation_time_by_axis_1e18_per_ohm_m_s": {"a": {"300 K": [0.059, 0.58, 5.3, 30], "600 K": [0.055, 0.54, 5.0, 27], "900 K": [0.048, 0.47, 4.3, 24]}, "c": {"300 K": [0.051, 0.5, 4.5, 26], "600 K": [0.047, 0.46, 4.2, 24], "900 K": [0.041, 0.4, 3.6, 22]}}, "fermi_level_above_the_conduction_band_bottom_eV": {"300 K": [-0.06, 0.01, 0.15, 0.45], "600 K": [-0.17, -0.04, 0.13, 0.42], "900 K": [-0.31, -0.13, 0.08, 0.37]}, "conductivity_mass_in_electron_masses": {"300 K": [0.5, 0.51, 0.56, 0.99], "600 K": [0.54, 0.54, 0.59, 1.1], "900 K": [0.62, 0.63, 0.69, 1.2]}, "seebeck_mass_in_electron_masses": {"300 K": [0.48, 0.49, 0.49, 1.6], "600 K": [0.5, 0.5, 0.52, 1.4], "900 K": [0.57, 0.57, 0.63, 1.3]}, "highest_power_factor_over_relaxation_time_1e10_W_per_m_K2_s": {"300 K": 6.2, "600 K": 16, "900 K": 26}, "doping_at_that_power_factor_per_cm3": {"300 K": 1e+21, "600 K": 1e+21, "900 K": 1e+21}, "seebeck_coefficient_at_that_power_factor_microvolt_per_K": {"300 K": -47, "600 K": -79, "900 K": -106}, "with_a_coefficient_of_at_least_100_microvolt_per_K": {"highest_power_factor_over_relaxation_time_1e10_W_per_m_K2_s": {"300 K": 2.8, "600 K": 7.7}, "doping_at_that_power_factor_per_cm3": {"300 K": 3e+19, "600 K": 1e+20}, "seebeck_coefficient_at_that_power_factor_microvolt_per_K": {"300 K": -138, "600 K": -130}}, "gap_of_these_bands_eV": 5.69}, "ground_state": {"method": "r²SCAN", "program": "dft", "energy_above_hull_meV_per_atom": 0, "magnetic_order": "none"}, "notes_on_the_results": {"notes": ["The bands are r²SCAN's, corrected by a fit to HSE06's own levels at 46 k-points. Near the edges the fit misses a point that is left out of it by about 5 meV, on average.", "The bands have a gap of 5.69 eV, against a gap of 4.64 eV in r²SCAN with spin–orbit coupling.", "Within 0.3 eV of their bottom, the conduction bands have minima at Γ (one valley).", "The highest power factor is sought among the dopings of 10¹⁷ to 10²¹ per cm³ that give the coefficient the carriers' own sign, and leave the Fermi level within 0.5 eV of the gap. At 300, 600 and 900 K it is still rising at one of those limits. At 300 and 600 K its coefficient is under 100 μV/K in size, so the carriers' own conduction of heat would leave a poor thermoelectric."]}, "run_times": {"this_property": ["r²SCAN+SOC single point with band energies, 6 runs (10 atoms, 98 k-points): from 7 s (bands at 60 k-points) to 14 s (bands at 84 k-points) on 16 vCPUs, summing to 56 s.", "Gaussian-process model of a hybrid's correction to the bands, 3 runs: 1 to 2 s each on 4 vCPUs (AMD EPYC), summing to 5 s.", "HSE06+SOC single point with band energies, 2 runs (10 atoms, 50 k-points, light settings): 65 s (bands at 20 k-points) and 94 s (bands at 16 k-points) on 16 vCPUs.", "BoltzTraP2, band interpolation and Boltzmann transport (10 atoms, 18 bands, 184 irreducible k-points): 12 s on 4 vCPUs (AMD EPYC).", "BoltzTraP2, band interpolation and search for valleys (10 atoms, 18 bands, 184 irreducible k-points): 5 s on 4 vCPUs (AMD EPYC).", "Together these used 59 vCPU-minutes."]}}